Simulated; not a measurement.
{"formula": "Sr2FeHfO6", "space_group": "P4/mmm", "property": "electric field gradients and quadrupole couplings", "method": {"name": "r²SCAN+U (U = 2.5 eV on Fe)", "program": "dft", "known_error": "In our tests on 74 crystals, none a known magnet or with a U, 83 quadrupole couplings lay typically 10% from the measured ones, but small ones can be far off, and in four salts with nearly degenerate d orbitals Fe's Mössbauer splittings were mostly 1.6 to 3 times too large."}, "notes": ["The gradients are for atoms at rest. Vzz is the tensor's principal value of largest size. A coupling is the size of eQVzz/h, for the isotope's tabulated quadrupole moment Q (Stone, IAEA, INDC(NDS)-0833, 2021). A site's number counts its element's sites in the structure's order.", "Spin–orbit coupling is left out, which can move the gradients at and beside Hf. In our tests it moved some heavy elements' by next to nothing, and Bi's in Bi₂Se₃ by over half.", "The gradients are those of the magnetic state, whose order, uneven filling of the orbitals or slight distortion can give a site a gradient or an asymmetry that the structure's symmetry forbids. Where it makes a site's atoms differ, the largest is given. An NQR line leaves out the hyperfine field of that order, which would split it.", "The remaining notes are on the crystal's structure and ground state.", "r²SCAN+U can choose the wrong magnetic order, or give one to a crystal that really has none."], "caution": "Some of these results are doubtful; see the notes after them.", "values": {"sites": {"Sr": {"Vzz_1e21_V_per_m2": -0.03}, "Fe": {"Vzz_1e21_V_per_m2": -7.36, "asymmetry": 0.0}, "Hf": {"Vzz_1e21_V_per_m2": 28.6, "asymmetry": 0.0, "isotope": "177Hf", "quadrupole_coupling_size_MHz": 2329, "highest_NQR_line_MHz": 499}, "O1": {"Vzz_1e21_V_per_m2": -2.23, "asymmetry": 0.75, "Vzz_axis": "at right angles to c (towards a neighbouring Hf)", "isotope": "17O", "quadrupole_coupling_size_MHz": 1.38, "highest_NQR_line_MHz": 0.381}, "O2": {"Vzz_1e21_V_per_m2": 12.9, "asymmetry": 0.23, "Vzz_axis": "at right angles to c (towards a neighbouring Fe)", "isotope": "17O", "quadrupole_coupling_size_MHz": 7.97, "highest_NQR_line_MHz": 2.37}, "O3": {"Vzz_1e21_V_per_m2": 6.73, "asymmetry": 0.0, "Vzz_axis": "along c (along its bonds to Fe and Hf)", "isotope": "17O", "quadrupole_coupling_size_MHz": 4.17, "highest_NQR_line_MHz": 1.25}}}, "structure": {"cell": {"a": 4.037, "c": 7.838}, "sites": [["Sr", "2g", 0, 0, 0.2326], ["Fe", "1c", 0.5, 0.5, 0], ["Hf", "1d", 0.5, 0.5, 0.5], ["O", "2e", 0, 0.5, 0.5], ["O", "2f", 0, 0.5, 0], ["O", "2h", 0.5, 0.5, 0.236]], "relaxed_in": "r²SCAN+U (U = 2.5 eV on Fe)", "starting_structure": "a calculated one from the Alexandria database"}, "ground_state": {"method": "r²SCAN+U", "program": "dft", "energy_above_hull_meV_per_atom": 45, "magnetic_order": "ferromagnetic"}, "notes_on_the_results": {"notes": ["By Löwdin's projections, O1's p orbital along the axis of Vzz holds 1.67 electrons, and the two across it 1.67 each on average; O2's p orbital along the axis of Vzz holds 1.48 electrons, and the two across it 1.76 each on average; O3's p orbital along the axis of Vzz holds 1.55 electrons, and the two across it 1.72 each on average. These counts move charge from anions to cations, so they compare only between sites with like neighbours, and to about 0.03 electron. In our tests such counts followed large changes of a gradient, but not always those of about 10%.", "At Sr, Fe and Hf, a coarser mesh of k-points may change the gradient by up to a quarter, or by 0.04 × 10²¹ V/m² where it is small.", "At Sr the asymmetry comes out as 0.00, and 87Sr's coupling and highest NQR line as 0.204 and 0.034 MHz. Only Vzz is given as a value, and it shows only that the gradient is near zero, since in a metal so small a one may be mostly the k-mesh's noise.", "The remaining notes are on the crystal's structure and ground state.", "The Fe ions lie on a symmetry axis and, by a rough count from the net moment, may have their d level partly filled, and no run started from a Jahn–Teller distortion that alternates from ion to ion. So r²SCAN+U could have missed a gap that needs such a distortion, or an order of the orbitals or charges.", "The electrons with a U may settle in several states, and this is the lowest that a search found in this cell.", "The crystal comes out as a metal with its U, which suits insulators: a U favours moments, and an order of charges or orbitals that would open a gap can be missed."]}, "run_times": {"this_property": ["r²SCAN+U single point with electric field gradients, 2 runs (10 atoms, spin-polarised): 31 s (1,440 k-points) and 62 s (3,150 k-points) on 16 vCPUs (AMD EPYC).", "r²SCAN+U single point (10 atoms, 1,024 k-points, spin-polarised): 51 s on 16 vCPUs (Intel Xeon).", "Together these used 38 vCPU-minutes."]}}